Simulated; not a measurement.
{"fragment": "CCHCHCHC", "formula": "C5H3", "face": "D0₂₃-ZrAl₃(110)", "about": "Part of a network of reactions for the thermal atomic layer deposition of ZrAl3 on itself. The slab was cut from the crystal at rev-vdW-DF2's lattice (a = 4.007, c = 17.296 Å), and is 8.6 Å thick, with its lowest 57% of atoms held and Al outermost. In rev-vdW-DF2 it had the lowest surface energy of 26 endings of 5 low-index faces that aren't polar, each in its smallest cell, at chemical potentials midway between those of the film's equilibria with its two neighbouring solids. In rev-vdW-DF2's tests of this slab with Cl, CO and an adatom, a finer k-mesh than the energies' moved an energy of adsorption by up to 0.03 eV (1.9%), a wider cell (where the site was the same) by 0.01 eV (0.7%), and more held layers by 0.05 eV (3.6%), where the percentages are of those energies' mean size. The film is taken to be this form of the crystal, though it may grow in another, or be amorphous.", "method": "Plane-wave PAW DFT. rev-vdW-DF2 made the structures and vibrations, from starts that learned potentials proposed, and r²SCAN+rVV10, optB88-vdW and RPBE are single points on those structures. optB88-vdW is close kin to rev-vdW-DF2, so their agreement shows little, and RPBE has no dispersion, so it binds large fragments too weakly. A star marks what is adsorbed. Each fragment is alone in its cell on a clean face, where a film that grows is crowded and rough. Energies are electronic, with no zero-point energy unless they say so. The slab is Al66Zr18, with its lowest 48 atoms held, in a cell of 1.47 nm² by 25 Å, with a dipole correction. Its k-mesh is 2×2 shifted for structures and 3×3 shifted for energies, which are extrapolated from a Gaussian smearing of 0.2 eV. Each energy had a search for lower electronic states. rev-vdW-DF2's also tested for a magnet, and the other methods have spin only where it found one. Free molecules and solids were relaxed in rev-vdW-DF2 too, in cells and meshes of their own, and each method has one cutoff for them and the slab. Atoms count as bonded within 1.22 times the sum of their covalent radii plus 0.1 Å, and hollows of different stacking aren't told apart. Wavenumbers are with the slab held still, so by the reduced mass the stretch of a bond to one of its atoms is too low, by up to about half where that atom is much the lighter.", "search": "The learned potential PET-MAD relaxed 112 starts, which were made by docking it at random sites. It then tried 96 changes to the lowest. Another learned potential relaxed 144 more starts. DFT relaxed 2 of the proposed structures.", "known_errors": ["Against 9 binding energies of H, O and small molecules on Ru, Rh and Ir, derived from measurements, the mean absolute error was 0.33 eV (29% of the mean size) in rev-vdW-DF2, 0.49 (43%) in r²SCAN+rVV10, 0.33 (29%) in optB88-vdW and 0.29 (25%) in RPBE. In rev-vdW-DF2, all of them were too strong. RPBE's error is mostly that of NH₃ and two alkanes, which it binds too weakly or not at all. In rev-vdW-DF2, 7 differences between them of over 0.2 eV (0.61 on average) were 25% off, and 100% had the right sign. So rev-vdW-DF2 missed our pass mark (0.2 eV and 25%, with differences under 50% off and 85% right in sign). Trends between faces are barely tested. No measured case had a halogen, a precursor or a large ligand, or was on Mo or a compound.", "A random 75 early fragments were searched again, about three times as hard and from another seed. In rev-vdW-DF2 that found a state over 0.1 eV lower (3% of a mean formation energy) in 6 of them, by at most 0.8 eV. The larger ones among them had had about 50 to 65 starts on PET-MAD, where later ones have 112."], "first_starts_that_became_something_else_on_PET-MAD": {"cyclo[CCCHCHCH]*": 10, "cyclo[CCH(CHC)CH]*": 4, "cyclo[CCH(C)CHCH]*": 3, "CHCCHCHC*": 2, "others": 1}, "formation_energy_eV": {"reaction": "5 CH4(g) → CCHCHCHC* + 8.5 H2(g)", "rev-vdW-DF2": 6.33, "r²SCAN+rVV10": 7.1, "optB88-vdW": 6.16, "RPBE": 7.76, "range": "1.60 eV, 23% of their mean size (0.94 eV without RPBE)", "signs": "agree"}, "in_rev-vdW-DF2": {"bonded": "C to 2 Al and 1 Zr; C to 2 Al and 2 Zr", "bonds_to_the_slab_Å": {"C1–Al(s)": [2.0, 2.0], "C1–Zr(s)": [2.33], "C8–Al(s)": [1.93, 1.93], "C8–Zr(s)": [2.44, 2.88]}, "own_bonds_Å": {"C1–C2": 1.41, "C2–H3": 1.1, "C2–C4": 1.41, "C4–H5": 1.09, "C4–C6": 1.4, "C6–H7": 1.1, "C6–C8": 1.44}, "bader_charge_e": -3.35, "bader_charges_e": {"C1": -1.6, "C2": -0.01, "H3": 0.01, "C4": -0.04, "H5": 0.01, "C6": -0.05, "H7": 0.03, "C8": -1.71}, "work_function_eV": {"clean": 4.21, "with_it": 4.07}, "d_band_centre_of_the_bonded_atoms_when_clean_eV": 1.24, "largest_move_of_a_slab_atom_Å": 0.41, "wavenumbers_cm-1": "65 134 191 260 281 342 399 494 502 664 757 814 893 932 953 1089 1203 1240 1316 1424 1451 2949 2973 3062", "poses_and_their_eV_above_it_on_the_structures_mesh": [["C to 2 Al and 1 Zr; C to 2 Al and 2 Zr", 0.0], ["C to 3 Al; C to 2 Al and 1 Zr", 0.12]], "structure_Å": "C1 0.00 0.00 0.63; C2 -0.24 0.24 2.00; H3 0.34 -0.33 2.73; C4 -1.15 1.14 2.59; H5 -1.17 1.17 3.68; C6 -2.03 2.01 1.92; H7 -2.66 2.63 2.58; C8 -2.18 2.14 0.50; Zr(s) -0.97 0.95 -1.26; Al(s) 1.79 0.37 -0.18; Al(s) -0.33 -1.80 -0.18; Zr(s) -3.75 3.69 -1.35; Al(s) -1.10 3.64 -0.07; Al(s) -3.66 1.04 -0.07"}, "run_times": ["a search for a fragment's poses with the learned potential PET-MAD (92 atoms): 710 s on 16 vCPUs (AMD EPYC).", "relaxations with a learned potential, and not DFT (92 atoms): 23 s on one shared H100.", "rev-vdW-DF2 relaxation of a slab, 3 runs (84 to 92 atoms): 34 to 187 s each on 16 vCPUs (AMD EPYC, Intel Xeon).", "rev-vdW-DF2 single point on a slab, with a search for lower electronic states, 3 runs (84 to 92 atoms): 63 to 775 s each on 16 vCPUs (AMD EPYC, Intel Xeon).", "r²SCAN+rVV10 single point on a slab, with a search for lower electronic states, 2 runs (84 to 92 atoms): 99 to 258 s each on 16 vCPUs (AMD EPYC, Intel Xeon).", "optB88-vdW single point on a slab, with a search for lower electronic states, 2 runs (84 to 92 atoms): 42 to 56 s each on 16 vCPUs (AMD EPYC).", "RPBE single point on a slab, with a search for lower electronic states, 2 runs (84 to 92 atoms): 31 to 77 s each on 16 vCPUs (AMD EPYC, Intel Xeon).", "rev-vdW-DF2 force constants of an adsorbate by finite differences in the DFT code, 2 runs (92 atoms): 295 to 336 s each on 16 vCPUs (AMD EPYC)."]}